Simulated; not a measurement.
{"formula": "CaAl2Sn2", "space_group": "P-3m1", "property": "band gap", "method": {"name": "HSE06, without phonons or spin–orbit coupling, but for the values that name the coupling", "program": "dft", "known_error": "In our tests HSE06 closed several narrow gaps, of up to 0.3 eV, and an optical one of 0.75 eV. A zero can also be false where the real crystal has a lower symmetry."}, "structure": {"cell": {"a": 4.477, "c": 7.574}, "sites": [["Ca", "1a", 0, 0, 0], ["Al", "2d", "1/3", "2/3", 0.3729], ["Sn", "2d", "1/3", "2/3", 0.7453]], "relaxed_in": "r²SCAN", "starting_structure": "a calculated one from the Alexandria database"}, "values": {"band_gap_eV": 0.0, "band_gap_with_spin_orbit_eV": 0.0}, "ground_state": {"method": "r²SCAN", "program": "dft", "energy_above_hull_meV_per_atom": 49, "band_gap_eV": 0.0, "band_gap_with_spin_orbit_eV": 0.0, "magnetic_order": "none"}, "notes_on_the_results": {"notes": ["The valence and conduction bands overlap, by at least 0.53 eV.", "When HSE06 is made self-consistent with spin–orbit coupling, any gap is still under 0.05 eV."]}, "run_times": {"this_property": ["HSE06 single point with band energies (5 atoms, 144 k-points, bands at 2 k-points): 14 s on 16 vCPUs (AMD EPYC).", "HSE06+SOC single point with band energies (5 atoms, 144 k-points, bands at 2 k-points): 93 s on 16 vCPUs (AMD EPYC).", "Together these used 29 vCPU-minutes."]}}